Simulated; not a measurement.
{"formula": "Sr2PdAgAl4", "space_group": "Amm2", "property": "orbital make-up of the electronic states", "method": {"name": "r²SCAN, with Löwdin's projections of the states", "program": "our DFT code", "known_error": "In our tests on 61 crystals, our DFT code and VASP agreed within 0.05 eV on a centre and 1 point on a share nine times in ten, but another choice of orbitals often changes a share by 10 to 60% of itself, and typically moves a centre by 0.1 eV, or by 0.3 for an early metal's d and 0.7 for a metal's p."}, "notes": ["Our DFT code projects the states on free atoms' orbitals, made orthogonal by Löwdin's method, and our own script averages over energy, so counts and shares are approximate.", "A shell's centre is the mean energy of the middle 80% of its filled states, over all its element's atoms, and its marks are the means around their 10% and 90% points. Its count includes its share of the bonds, so a formally empty shell has one too.", "Energies are from the Fermi level, and states are counted down to −12 eV, or −17 for Al 3p. A shell may have gaps between its marks, so its centre is a mean and needn't be a level. Weight in a distant band can pull a mark far out, and the centre too.", "Densities of states are of both spins, and are converged to about 5%, except beside narrow peaks and in dips. Those at the Fermi level are averaged over about 0.1 eV, so beside a steep edge they take in its tail.", "The rest of the states lies in shells that aren't named, such as most elements' outer s, or in no orbital, as between the atoms. Most metals' empty p shells aren't projected on, so their neighbours' counts and shares take in part of that weight.", "The empty d shell of Sr is projected on for the shares, and not for the counts.", "The d shell of Sr is wide enough to take in part of the neighbours' states, so its weight at the Fermi level can be too high."], "values": {"filled_shells": {"Pd 4d": {"electrons_per_atom": 9.4, "centre_eV": -3.9, "lower_mark_eV": -5.1, "upper_mark_eV": -2.6}, "Ag 4d": {"electrons_per_atom": 9.7, "centre_eV": -5.98, "lower_mark_eV": -6.7, "upper_mark_eV": -5.1}, "Al 3p": {"electrons_per_atom": 2.5, "centre_eV": -2.55, "lower_mark_eV": -6.3, "upper_mark_eV": -0.5}}, "states_at_the_fermi_level_per_eV_per_atom": 0.42, "mean_states_per_eV_per_atom_in_ranges_from_the_fermi_level": {"−1.5 to 0 eV": 0.47, "−0.3 to 0 eV": 0.44, "0 to 0.3 eV": 0.41, "0 to 1.5 eV": 0.35}, "shares_at_the_fermi_level_percent": {"Al 3p": 51, "Sr 4d": 29, "Pd 4d": 4, "Ag 4d": 2, "the rest": 15}, "states_at_the_fermi_level_per_eV_per_atom_of_its_element": {"Sr 4d": 0.48, "Pd 4d": 0.14, "Ag 4d": 0.053, "Al 3p": 0.42}}, "structure": {"cell": {"a": 7.453, "b": 4.291, "c": 11.562}, "sites": [["Sr", "2a", 0, 0, 0], ["Sr", "2b", 0.5, 0, 0.0957], ["Pd", "2a", 0, 0, 0.2695], ["Ag", "2b", 0.5, 0, 0.8213], ["Al", "4c", 0.1817, 0, 0.7252], ["Al", "4c", 0.3044, 0, 0.3692]], "relaxed_in": "r²SCAN", "starting_structure": "a calculated one from the Open Quantum Materials Database"}, "ground_state": {"method": "r²SCAN", "program": "our DFT code", "energy_above_hull_meV_per_atom": 18, "magnetic_order": "none"}, "notes_on_the_results": {"notes": ["Within 1.5 eV of the Fermi level the density of states, per eV and atom and averaged over about 0.1 eV, is highest (0.62) at −1.15 eV. It stays above half of that from −2.48 to +0.62 eV, which reaches beyond those 1.5 eV. Within 1.5 eV of the Fermi level it is lowest (0.25) at +0.90 eV."]}, "run_times": {"this_property": ["Our DFT code, r²SCAN single point with density of states, 2 runs (8 atoms, 405 k-points, 2,304-point k-mesh for the density of states): 35 to 36 s each on 16 vCPUs (AMD EPYC).", "Of these, the runs added for the analysis of the shells (methods run: r²SCAN) used 9.6 vCPU-minutes.", "Of these, the runs added for the analysis of the Fermi level (methods run: r²SCAN) used 9.3 vCPU-minutes.", "A calculation may also rest on runs that weren't added for it."]}}